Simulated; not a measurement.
{"formula": "Ti5Sn3", "space_group": "P6_3/mcm", "property": "Bader charges", "method": {"name": "r²SCAN, with Bader's analysis of the density", "program": "our DFT code", "known_error": "In our tests on over 100 crystals, our DFT code's and VASP's mean charges of an element differed by 0.01 e in the median, and by about 0.3 e at most, in perchlorates, where our DFT code's match a calculation with all the electrons."}, "notes": ["Sites are numbered by element in the order of the structure's list, and are given only where an element's atoms differ by 0.05 e or more.", "A Bader charge is not an oxidation state: in a salt it's usually smaller, and in an alloy it also counts how the atoms share the space.", "Our own script averages the atoms' charges, and gives any maximum of the density on a bond between two like atoms of a non-metal or metalloid to those atoms.", "Electrons between the atoms, as in an electride, count as an atom's unless the density has a maximum there.", "The values leave out spin–orbit coupling."], "values": {"mean_charges_e": {"Ti": 1.02, "Sn": -1.69}, "charges_of_unlike_sites_e": {"Ti1": 0.99, "Ti2": 1.04}, "mean_basin_volumes_Å3": {"Ti": 13.4, "Sn": 28.2}}, "structure": {"cell": {"a": 8.04, "c": 5.426}, "sites": [["Ti", "4d", "1/3", "2/3", 0], ["Ti", "6g", 0.2441, 0, 0.25], ["Sn", "6g", 0.6088, 0, 0.25]], "relaxed_in": "r²SCAN", "starting_structure": "a measured one from the Crystallography Open Database"}, "ground_state": {"method": "r²SCAN", "program": "our DFT code", "energy_above_hull_meV_per_atom": 0, "magnetic_order": "none"}, "run_times": {"this_property": ["Our DFT code, r²SCAN single point with Bader charges (16 atoms, 324 k-points): 38 s on 4 vCPUs (AMD EPYC)."]}}